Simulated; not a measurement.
{"formula": "Sc2ZrIn3", "space_group": "P4/mmm", "property": "Bader charges", "method": {"name": "r²SCAN, with Bader's analysis of the density", "program": "our DFT code", "known_error": "In our tests on over 100 crystals, our DFT code's and VASP's mean charges of an element differed by 0.01 e in the median, and by about 0.3 e at most, in perchlorates, where our DFT code's match a calculation with all the electrons."}, "notes": ["Sites are numbered by element in the order of the structure's list, and are given only where an element's atoms differ by 0.05 e or more.", "A Bader charge is not an oxidation state: in a salt it's usually smaller, and in an alloy it also counts how the atoms share the space.", "Our own script averages the atoms' charges, and gives any maximum of the density on a bond between two like atoms of a non-metal or metalloid to those atoms.", "Electrons between the atoms, as in an electride, count as an atom's unless the density has a maximum there.", "The remaining notes are on the crystal's structure and ground state.", "r²SCAN can give a metal moments that are too large, or that the real one lacks, and can choose the wrong order."], "caution": "The crystal's structure or ground state is in some doubt; see the notes after the results.", "structure": {"cell": {"a": 3.164, "c": 13.251}, "sites": [["Sc", "2g", 0, 0, 0.332], ["Zr", "1a", 0, 0, 0], ["In", "1d", 0.5, 0.5, 0.5], ["In", "2h", 0.5, 0.5, 0.1669]], "relaxed_in": "r²SCAN", "starting_structure": "a calculated one from the Alexandria database"}, "values": {"mean_charges_e": {"Sc": 1.24, "Zr": 0.88, "In": -1.12}, "charges_of_unlike_sites_e": {"In1": -1.22, "In2": -1.07}, "mean_basin_volumes_Å3": {"Sc": 13.8, "Zr": 18.6, "In": 28.8}}, "ground_state": {"method": "r²SCAN", "program": "our DFT code", "energy_above_hull_meV_per_atom": 1, "magnetic_order": "antiferromagnetic", "kind_of_order_is_decided_in_this_method": false}, "notes_on_the_results": {"notes": ["The remaining notes are on the crystal's structure and ground state.", "The magnetic order is undecided, since the lowest states are too close to rank with confidence."]}, "run_times": {"this_property": ["Our DFT code, r²SCAN single point with Bader charges (6 atoms, 676 k-points, spin-polarised): 85 s on 4 vCPUs (AMD EPYC)."]}}